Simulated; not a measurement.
{"formula": "NiPd3Zn4", "space_group": "I4/mmm", "property": "orbital make-up of the electronic states", "method": {"name": "r²SCAN, with Löwdin's projections of the states", "program": "our DFT code", "known_error": "In our tests on 61 crystals, our DFT code and VASP agreed within 0.05 eV on a centre and 1 point on a share nine times in ten, but another choice of orbitals often changes a share by 10 to 60% of itself, and typically moves a centre by 0.1 eV, or by 0.3 for an early metal's d and 0.7 for a metal's p."}, "notes": ["Our DFT code projects the states on free atoms' orbitals, made orthogonal by Löwdin's method, and our own script averages over energy, so counts and shares are approximate.", "A shell's centre is the mean energy of the middle 80% of its filled states, over all its element's atoms, and its marks are the means around their 10% and 90% points. Its count includes its share of the bonds, so a formally empty shell has one too.", "In our tests against measurement (in arXiv:1505.05245 and arXiv:2007.11150), r²SCAN put the d states of Zn and Cd 1.6 to 3.2 eV too high.", "Energies are from the Fermi level, and states are counted down to −12 eV, or −17 for Zn 3d. A shell may have gaps between its marks, so its centre is a mean and needn't be a level. Weight in a distant band can pull a mark far out, and the centre too.", "Densities of states are of both spins, and are converged to about 5%, except beside narrow peaks and in dips. Those at the Fermi level are averaged over about 0.1 eV, so beside a steep edge they take in its tail."], "caution": "Some of these results are doubtful; see the notes after them.", "values": {"filled_shells": {"Ni 3d": {"electrons_per_atom": 9.1, "centre_eV": -1.62, "lower_mark_eV": -3.1, "upper_mark_eV": -1.0}, "Pd 4d": {"electrons_per_atom": 9.6, "centre_eV": -3.48, "lower_mark_eV": -5.8, "upper_mark_eV": -2.0}, "Zn 3d": {"electrons_per_atom": 10.0, "centre_eV": -7.51, "lower_mark_eV": -7.9, "upper_mark_eV": -6.6}}, "states_at_the_fermi_level_per_eV_per_atom": 0.33, "mean_states_per_eV_per_atom_in_ranges_from_the_fermi_level": {"−1.5 to 0 eV": 0.59, "−0.3 to 0 eV": 0.35, "0 to 0.3 eV": 0.35, "0 to 1.5 eV": 0.31}, "shares_at_the_fermi_level_percent": {"Ni 3d": 21, "Pd 4d": 21, "Zn 3d": 1, "the rest": 58}, "states_at_the_fermi_level_per_eV_per_atom_of_its_element": {"Ni 3d": 0.55, "Pd 4d": 0.18, "Zn 3d": 0.007}}, "structure": {"cell": {"a": 4.315, "c": 11.497}, "sites": [["Ni", "2a", 0, 0, 0], ["Pd", "2b", 0, 0, 0.5], ["Pd", "4e", 0, 0, 0.2457], ["Zn", "8g", 0, 0.5, 0.1207]], "relaxed_in": "r²SCAN", "starting_structure": "a calculated one from the Alexandria database"}, "ground_state": {"method": "r²SCAN", "program": "our DFT code", "energy_above_hull_meV_per_atom": 32, "magnetic_order": "none"}, "notes_on_the_results": {"notes": ["Within 1.5 eV of the Fermi level the density of states, per eV and atom and averaged over about 0.1 eV, is highest (2.55) at the lower end of that range. Within 1.5 eV of the Fermi level it is lowest (0.19) at −0.65 eV.", "The rest of the states lies in shells that aren't named, such as most elements' outer s, or in no orbital, as between the atoms. At the Fermi level it is so large that the named shells are a poor description. Most metals' empty p shells aren't projected on, so their neighbours' counts and shares take in part of that weight."]}, "run_times": {"this_property": ["Our DFT code, r²SCAN single point with density of states (8 atoms, 9×9×9 k-mesh, 16×16×16 k-mesh for the density of states): 20 s on 16 vCPUs (AMD EPYC)."]}}